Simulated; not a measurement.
{"material": "amorphous Al₀.₇Ti₀.₃O₁.₂N₀.₃ on GaN", "family": "amorphous insulators on GaN and silicon carbide", "design": {"channel": "GaN", "host": "Al", "guest": "Ti", "share": 0.3, "nitrogen": 0.2}, "what": "one cell of amorphous Al₀.₇Ti₀.₃O₁.₂N₀.₃", "formula": "Al35Ti15N15O60", "method": "Quenched from the melt with the learned potential PET-MAD, which also gave the vibrations, and relaxed with its cell in r²SCAN (our DFT code). The gap with vibrations is from one snapshot, so its difference from the gap at rest is noisy. A gap is at Γ. It passes over one filled level for every 20 anions, and up to as many empty ones that are spread over fewer than ten atoms. The optical permittivity is from r²SCAN in VASP.", "check_against_measurements": {"summary": "Barriers for holes were compared with 18 photoemission values from three groups, mostly of simple oxides on GaN. A change of insulator within one group's values was 0.63 eV off, against 1.03 eV for predicting no change, but among the metal oxides alone it was hardly better than predicting no change. Barriers for electrons failed the same check (1.6 eV off, no better than no change), and oxynitrides, the interface's own dipole and the other properties are unchecked.", "properties": {"barrier for holes": {"bar": "missed, with an error in a change of 0.63 eV, where 0.5 was allowed and predicting no change gives 1.03", "least_change_taken_as_resolved": "0.65 eV"}}, "failed": {"barrier for electrons": "an error in a change of 1.63 eV, against a bar of 0.50 and 1.60 for predicting no change"}}, "known_limit": "Against 12 measured cases on GaN and SiC, ten of this method's conduction edges were within about 0.8 eV, as often high as low. MgO's was about 3 eV too low, and that of an oxide of Al and Ti 1.5 eV too high. So a change in the barrier for electrons between insulators was no better than predicting none.", "caveats": ["By our own rule, a cell is partly crystallised if its cations' strongest Bragg peak is over half a perfect crystal's. Glassy ones have 0.15 to 0.4 of it, and some lie between.", "The hybrid's gaps of these glasses can miss those of real films by about 2 eV either way. Silica's is 9.9 eV against a measured 8.9 (Afanas'ev and Stesmans, 2000), and MgO's barriers on GaN are 2.3 eV for holes and 0.1 for electrons, against a measured 1.2 and 2.8 (Supardan and colleagues, 2019)."], "quench_ps": 14.1, "partly_crystallised": false, "density_g_cm3": 2.974, "optical_permittivity_zz": 3.578, "gap_ev": {"r2scan": 3.056, "hse06": 4.355, "dielectric_dependent_pbe0": 5.405, "dielectric_dependent_pbe0_with_vibrations": 5.382}, "cations": {"Al": {"anions_around": 4.2, "median_bond_angstrom": 1.813}, "Ti": {"anions_around": 5.2, "median_bond_angstrom": 1.968}}, "largest_force_left_ev_angstrom": 0.035, "structure_from_learned_potential": {"lattice_angstrom": [[11.661, 0.0, 0.0], [0.0, 11.661, 0.0], [0.0, 0.0, 11.661]], "sites_fractional": [["Al", 0.5667, 0.8536, 0.5155], ["O", 0.4281, 0.5603, 0.3668], ["O", 0.6849, 0.9126, 0.9338], ["O", 0.7156, 0.8728, 0.5049], ["Al", 0.34, 0.9276, 0.4073], ["N", 0.7232, 0.0327, 0.328], ["O", 0.8015, 0.7343, 0.8456], ["Al", 0.2935, 0.6242, 0.3835], ["O", 0.3715, 0.9278, 0.8195], ["Ti", 0.6091, 0.2781, 0.8305], ["Al", 0.7161, 0.62, 0.0901], ["O", 0.311, 0.9256, 0.5611], ["O", 0.317, 0.7675, 0.4107], ["Al", 0.1575, 0.9082, 0.5411], ["N", 0.2232, 0.6342, 0.2403], ["Ti", 0.7405, 0.9389, 0.196], ["O", 0.4798, 0.3263, 0.7677], ["N", 0.7544, 0.2759, 0.3861], ["O", 0.5875, 0.9217, 0.1468], ["O", 0.7426, 0.7718, 0.1184], ["N", 0.6186, 0.416, 0.9421], ["Al", 0.9725, 0.8193, 0.1335], ["O", 0.9353, 0.0034, 0.4467], ["Ti", 0.2881, 0.0478, 0.8982], ["O", 0.9842, 0.2311, 0.4838], ["Al", 0.7785, 0.4309, 0.9166], ["O", 0.7055, 0.3145, 0.6409], ["O", 0.6495, 0.545, 0.2033], ["Ti", 0.7652, 0.1898, 0.2452], ["O", 0.3977, 0.7339, 0.7187], ["Al", 0.5708, 0.3146, 0.061], ["Al", 0.7863, 0.0036, 0.4765], ["O", 0.602, 0.4488, 0.3928], ["Al", 0.5413, 0.0767, 0.6516], ["Al", 0.2629, 0.1372, 0.5679], ["O", 0.4969, 0.9367, 0.4103], ["Ti", 0.8203, 0.1589, 0.7558], ["Al", 0.2375, 0.4593, 0.5954], ["O", 0.3116, 0.1009, 0.4239], ["O", 0.975, 0.6697, 0.1539], ["Al", 0.0177, 0.9781, 0.3216], ["Al", 0.4101, 0.2959, 0.6412], ["Al", 0.1174, 0.869, 0.9658], ["O", 0.0655, 0.4785, 0.1837], ["O", 0.7379, 0.6636, 0.3739], ["Al", 0.4575, 0.8475, 0.1726], ["O", 0.9503, 0.915, 0.7542], ["Al", 0.8412, 0.8882, 0.8723], ["O", 0.6278, 0.1274, 0.7628], ["Al", 0.1207, 0.6062, 0.1272], ["O", 0.781, 0.2858, 0.8564], ["O", 0.8134, 0.0841, 0.6038], ["N", 0.9965, 0.6602, 0.7901], ["O", 0.7563, 0.0683, 0.1084], ["Ti", 0.5771, 0.624, 0.3362], ["O", 0.4974, 0.3034, 0.5171], ["Al", 0.838, 0.6381, 0.7317], ["O", 0.1721, 0.2958, 0.131], ["Al", 0.5746, 0.0625, 0.3778], ["O", 0.9067, 0.9098, 0.2329], ["O", 0.518, 0.1748, 0.3067], ["O", 0.5259, 0.9263, 0.6422], ["Al", 0.6189, 0.8093, 0.0211], ["O", 0.5202, 0.7351, 0.2529], ["Al", 0.3719, 0.1987, 0.3185], ["N", 0.1369, 0.0038, 0.8884], ["Al", 0.3061, 0.2575, 0.0755], ["Al", 0.3862, 0.8806, 0.6808], ["O", 0.3181, 0.1455, 0.1869], ["O", 0.338, 0.3461, 0.3436], ["O", 0.8218, 0.0509, 0.8754], ["O", 0.3998, 0.61, 0.9137], ["N", 0.3334, 0.91, 0.2445], ["O", 0.2105, 0.7572, 0.8929], ["O", 0.3971, 0.4847, 0.5816], ["N", 0.1298, 0.052, 0.6119], ["O", 0.1243, 0.7967, 0.6272], ["N", 0.566, 0.6972, 0.5233], ["O", 0.8275, 0.4898, 0.7841], ["O", 0.0736, 0.33, 0.3356], ["O", 0.5617, 0.5693, 0.7541], ["Ti", 0.1868, 0.4333, 0.3088], ["Al", 0.9229, 0.5199, 0.1663], ["N", 0.9711, 0.1686, 0.7324], ["Ti", 0.9772, 0.1159, 0.5729], ["Ti", 0.937, 0.668, 0.942], ["Ti", 0.4791, 0.6165, 0.6404], ["O", 0.4575, 0.8073, 0.0215], ["O", 0.2626, 0.2993, 0.5988], ["O", 0.3045, 0.1945, 0.9382], ["Ti", 0.3687, 0.7564, 0.8931], ["Ti", 0.2062, 0.7979, 0.271], ["O", 0.399, 0.1365, 0.6512], ["O", 0.743, 0.5775, 0.617], ["O", 0.6793, 0.3101, 0.1702], ["O", 0.2029, 0.5262, 0.7243], ["O", 0.5992, 0.1856, 0.9738], ["O", 0.3082, 0.9771, 0.0329], ["O", 0.4305, 0.3348, 0.0964], ["O", 0.0915, 0.0833, 0.2346], ["O", 0.9114, 0.2236, 0.2212], ["Al", 0.7917, 0.4367, 0.6426], ["Al", 0.6464, 0.2685, 0.5061], ["O", 0.8515, 0.4565, 0.2816], ["N", 0.1374, 0.8961, 0.3834], ["Ti", 0.2357, 0.0093, 0.1652], ["N", 0.1305, 0.8589, 0.1312], ["Al", 0.0541, 0.0348, 0.7646], ["O", 0.6175, 0.6576, 0.9819], ["Al", 0.6955, 0.0644, 0.9641], ["Al", 0.0659, 0.2328, 0.2143], ["Al", 0.5412, 0.5502, 0.9043], ["Al", 0.7009, 0.4183, 0.2816], ["N", 0.2004, 0.509, 0.4473], ["N", 0.8391, 0.5344, 0.0284], ["O", 0.8737, 0.7381, 0.6124], ["O", 0.0962, 0.5959, 0.9767], ["O", 0.8914, 0.4282, 0.5302], ["Al", 0.4512, 0.4219, 0.4276], ["N", 0.9571, 0.8299, 0.9768], ["Ti", 0.7414, 0.703, 0.5172], ["O", 0.6121, 0.1127, 0.5197], ["Al", 0.1427, 0.614, 0.8275], ["Al", 0.9951, 0.7844, 0.6889], ["Ti", 0.9093, 0.3467, 0.4049]]}, "structure_after_r2scan": {"lattice_angstrom": [[11.858, -0.082, -0.016], [-0.082, 11.599, -0.258], [-0.016, -0.258, 11.503]], "sites_fractional": [["Al", 0.5716, 0.8561, 0.5149], ["O", 0.4272, 0.5615, 0.3722], ["O", 0.6837, 0.9104, 0.9332], ["O", 0.7184, 0.8788, 0.5099], ["Al", 0.3478, 0.9287, 0.4081], ["N", 0.727, 0.0342, 0.3288], ["O", 0.8044, 0.7358, 0.8446], ["Al", 0.2936, 0.6217, 0.3796], ["O", 0.3686, 0.9236, 0.8198], ["Ti", 0.6119, 0.2803, 0.8218], ["Al", 0.7135, 0.622, 0.0919], ["O", 0.31, 0.9272, 0.561], ["O", 0.3111, 0.7686, 0.4064], ["Al", 0.1583, 0.9072, 0.5399], ["N", 0.219, 0.6245, 0.237], ["Ti", 0.7432, 0.9391, 0.1927], ["O", 0.4821, 0.3272, 0.7675], ["N", 0.7549, 0.2776, 0.3898], ["O", 0.5877, 0.918, 0.153], ["O", 0.7425, 0.7747, 0.1191], ["N", 0.6197, 0.417, 0.9417], ["Al", 0.976, 0.8183, 0.1365], ["O", 0.9353, 0.0151, 0.447], ["Ti", 0.2852, 0.044, 0.9012], ["O", 0.9882, 0.2479, 0.5002], ["Al", 0.7767, 0.4353, 0.9165], ["O", 0.6896, 0.3223, 0.6444], ["O", 0.6498, 0.5429, 0.2017], ["Ti", 0.768, 0.1901, 0.2424], ["O", 0.3981, 0.7301, 0.7117], ["Al", 0.5736, 0.3155, 0.0602], ["Al", 0.7883, 0.0105, 0.4786], ["O", 0.5988, 0.4525, 0.3898], ["Al", 0.5394, 0.0783, 0.6506], ["Al", 0.2661, 0.135, 0.5708], ["O", 0.5014, 0.9329, 0.4081], ["Ti", 0.8293, 0.1568, 0.7655], ["Al", 0.2388, 0.4549, 0.591], ["O", 0.3142, 0.0952, 0.4238], ["O", 0.9779, 0.6707, 0.1641], ["Al", 0.0176, 0.982, 0.3229], ["Al", 0.4122, 0.3023, 0.6365], ["Al", 0.1195, 0.8637, 0.9657], ["O", 0.0553, 0.4719, 0.1741], ["O", 0.737, 0.6667, 0.3692], ["Al", 0.4576, 0.8441, 0.1743], ["O", 0.9512, 0.9138, 0.7553], ["Al", 0.8446, 0.8888, 0.8747], ["O", 0.6308, 0.1251, 0.7623], ["Al", 0.1144, 0.5988, 0.1235], ["O", 0.7847, 0.2895, 0.856], ["O", 0.819, 0.0965, 0.6069], ["N", 0.9948, 0.658, 0.7832], ["O", 0.752, 0.0691, 0.1072], ["Ti", 0.5736, 0.6235, 0.3363], ["O", 0.4976, 0.3013, 0.5098], ["Al", 0.8392, 0.6402, 0.7252], ["O", 0.1826, 0.3004, 0.1519], ["Al", 0.5785, 0.0581, 0.3729], ["O", 0.9081, 0.9159, 0.2302], ["O", 0.518, 0.1667, 0.3054], ["O", 0.5224, 0.9267, 0.6424], ["Al", 0.6173, 0.8098, 0.0208], ["O", 0.5152, 0.7293, 0.2499], ["Al", 0.3755, 0.1946, 0.3227], ["N", 0.1372, 0.9975, 0.8892], ["Al", 0.3119, 0.2577, 0.0854], ["Al", 0.3854, 0.8771, 0.6779], ["O", 0.3203, 0.1425, 0.1872], ["O", 0.34, 0.3422, 0.3433], ["O", 0.8217, 0.0492, 0.8809], ["O", 0.4007, 0.6074, 0.907], ["N", 0.3327, 0.9065, 0.2452], ["O", 0.2103, 0.7508, 0.8897], ["O", 0.3984, 0.4778, 0.583], ["N", 0.1314, 0.0545, 0.6123], ["O", 0.1273, 0.7994, 0.6291], ["N", 0.5687, 0.6992, 0.5193], ["O", 0.8197, 0.4966, 0.7839], ["O", 0.0659, 0.3371, 0.3389], ["O", 0.5623, 0.5696, 0.7507], ["Ti", 0.1824, 0.4329, 0.2997], ["Al", 0.9181, 0.5228, 0.1703], ["N", 0.9774, 0.1658, 0.7452], ["Ti", 0.9825, 0.1255, 0.577], ["Ti", 0.933, 0.6672, 0.9374], ["Ti", 0.4835, 0.6148, 0.6355], ["O", 0.4582, 0.8077, 0.0184], ["O", 0.2654, 0.2967, 0.5974], ["O", 0.298, 0.1928, 0.9452], ["Ti", 0.367, 0.7533, 0.89], ["Ti", 0.2022, 0.7942, 0.2718], ["O", 0.4022, 0.1399, 0.6491], ["O", 0.7368, 0.5837, 0.6154], ["O", 0.6823, 0.3084, 0.17], ["O", 0.2008, 0.523, 0.7214], ["O", 0.6017, 0.1871, 0.9698], ["O", 0.3043, 0.9704, 0.0327], ["O", 0.4364, 0.335, 0.0994], ["O", 0.0953, 0.0857, 0.2406], ["O", 0.9135, 0.2211, 0.2205], ["Al", 0.7777, 0.442, 0.6424], ["Al", 0.6432, 0.2662, 0.5048], ["O", 0.8499, 0.4588, 0.2862], ["N", 0.1276, 0.8914, 0.3822], ["Ti", 0.2365, 0.0052, 0.1694], ["N", 0.1319, 0.8564, 0.1317], ["Al", 0.0572, 0.0312, 0.7646], ["O", 0.6161, 0.6567, 0.9829], ["Al", 0.6912, 0.0644, 0.9608], ["Al", 0.0661, 0.2333, 0.2189], ["Al", 0.5396, 0.5474, 0.9013], ["Al", 0.702, 0.4213, 0.2826], ["N", 0.2043, 0.5073, 0.4441], ["N", 0.8374, 0.5394, 0.0305], ["O", 0.8783, 0.737, 0.6058], ["O", 0.0876, 0.5948, 0.9716], ["O", 0.8826, 0.4362, 0.5359], ["Al", 0.4509, 0.4203, 0.424], ["N", 0.959, 0.828, 0.9785], ["Ti", 0.7434, 0.7074, 0.515], ["O", 0.6141, 0.1109, 0.5197], ["Al", 0.1375, 0.6121, 0.8235], ["Al", 0.9982, 0.7827, 0.6859], ["Ti", 0.9074, 0.3508, 0.4101]]}, "run_times": ["r²SCAN and HSE06 on the channel's crystal in our DFT code (4 atoms): 11 s on 16 vCPUs (Intel Xeon).", "melt, quench and vibrations of the glass with PET-MAD, 6 runs (125 atoms): 2,879 to 2,995 s each on 4 vCPUs (AMD EPYC).", "r²SCAN relaxation of the glass in our DFT code, 6 runs (125 atoms): 216 to 622 s each on 16 vCPUs (Intel Xeon).", "levels of the glass in our DFT code, once with HSE06 and twice with dielectric-dependent PBE0, 6 runs (125 atoms): 297 to 568 s each on 16 vCPUs (Intel Xeon).", "melt and quench of the insulator on the channel with PET-MAD, 10 runs (301 atoms): 1,548 to 1,839 s each on 16 vCPUs (AMD EPYC).", "r²SCAN relaxation of the stack in our DFT code, 10 runs (391 atoms): 313 to 808 s each on 16 vCPUs (Intel Xeon)."]}